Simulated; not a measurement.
{"formula": "Cs3HoF6", "space_group": "C2/m", "property": "refractive index and optical absorption", "method": {"name": "r²SCAN by independent particles, moved to HSE06's gap, without excitons, local fields, phonons or spin–orbit coupling", "program": "our DFT code", "known_error": "We have no test with 4f electrons held in the core, and in our tests on 54 other crystals with direct gaps over 1.2 eV, it missed the refractive index measured below the gap by 3% on average."}, "notes": ["The 4f electrons of Ho are held in the core, so every transition from or to them is missing, and the real crystal can absorb light below these onsets.", "The onsets rest on HSE06's gap, which is too narrow in such halides, and leave out excitons, which lower a real edge and so take back part of that error. In our tests on five, that gap lay from 1.5 eV under the measured edge of absorption to 0.3 above it.", "The remaining notes are on the crystal's structure and ground state.", "Ho is calculated as trivalent, with its 4f electrons held in the core, so their moment and levels are left out. Its PAW file is pslibrary's, regenerated with an added f projector that was set by agreement with VASP.", "The gap in r²SCAN is usually too narrow, but the 4f levels that are left out, above all Pr's and Tb's, can really lie inside a wide gap, and make the real one narrower still."], "caution": "The crystal's structure or ground state is in some doubt; see the notes after the results.", "values": {"refractive_index_at_long_wavelengths": 1.48, "electronic_permittivity": 2.18, "refractive_index_at_589_nm": 1.48, "birefringence_at_long_wavelengths": 0.001, "birefringence_at_589_nm": 0.001, "abbe_number": 84, "onset_of_direct_absorption_at_1_per_μm_eV": 8.36, "onset_above_band_gap_eV": 0.22, "onset_of_direct_absorption_at_10_per_μm_eV": 9.47, "direct_absorption_at_589_nm_per_μm": 0, "efficiency_of_an_ideal_solar_cell_0.5_μm_thick_by_direct_absorption_percent": 0.0}, "structure": {"cell": {"a": 11.759, "b": 6.818, "c": 7.072, "beta": 123.67}, "sites": [["Cs", "2a", 0, 0, 0], ["Cs", "4i", 0.2439, 0, 0.7325], ["Ho", "2d", 0, 0.5, 0.5], ["F", "4i", 0.2953, 0, 0.1954], ["F", "8j", 0.0604, 0.2773, 0.3548]], "relaxed_in": "r²SCAN", "starting_structure": "a calculated one from the Alexandria database"}, "ground_state": {"method": "r²SCAN", "program": "our DFT code", "energy_above_hull_meV_per_atom": 0, "magnetic_order_without_4f_moments": "none"}, "notes_on_the_results": {"notes": ["Every transition is moved up by 1.19 eV, which makes the least direct gap 8.24 eV, as in HSE06. The band gap in HSE06 is 8.14 eV, and without phonons nothing is absorbed between the two.", "The transition across r²SCAN's least direct gap, at Γ, is weak: its Kane energy 2|p|²/m is 0.64 eV, as a mean over polarisations. The first transition at that point whose mean Kane energy is 1 eV or more lies 0.09 eV higher.", "Some polarisation reaches 1 per μm at 8.29 eV, and at 8.38 eV all of them do, a spread of 0.08 eV. The first polarisation lies at 61° from c and the last at 27° from a, 89° apart.", "Up to 15 eV, the mean ε₂, smoothed by 0.1 eV, has peaks of 2.9 at 11.2 eV and 4.4 at 14.8 eV.", "The remaining notes are on the crystal's structure and ground state.", "Learned potentials relaxed some other structures of this formula and put them higher, and DFT didn't calculate them, so one may still be lower."]}, "run_times": {"this_property": ["Our DFT code, HSE06 single point with band energies (10 atoms, 3×3×3 k-mesh, bands at 6 k-points): 33 s on 16 vCPUs (AMD EPYC).", "Our DFT code, r²SCAN single point with independent-particle optics (10 atoms, 4×4×4 k-mesh, 96 bands, k·p interpolation between the k-points): 75 s on 4 vCPUs (Intel Xeon).", "Our DFT code, r²SCAN single point with independent-particle optics (10 atoms, 4×4×4 k-mesh, 1 k-point for the optics, 37 empty bands): 23 s on 4 vCPUs (Intel Xeon).", "Together these used 15 vCPU-minutes."]}}